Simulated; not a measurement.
{"formula": "Ag2O(SeO4)", "space_group": "Pnnm", "property": "electric field gradients and quadrupole couplings", "method": {"name": "r²SCAN", "program": "dft", "known_error": "In our tests on 74 crystals, none a known magnet or with a U, 83 quadrupole couplings lay typically 10% from the measured ones, but small ones can be far off, and in four salts with nearly degenerate d orbitals Fe's Mössbauer splittings were mostly 1.6 to 3 times too large."}, "notes": ["The gradients are for atoms at rest. Vzz is the tensor's principal value of largest size. A coupling is the size of eQVzz/h, for the isotope's tabulated quadrupole moment Q (Stone, IAEA, INDC(NDS)-0833, 2021). A site's number counts its element's sites in the structure's order.", "The gradients are those of the magnetic state, whose order, uneven filling of the orbitals or slight distortion can give a site a gradient or an asymmetry that the structure's symmetry forbids. Where it makes a site's atoms differ, the largest is given. An NQR line leaves out the hyperfine field of that order, which would split it.", "The remaining notes are on the crystal's structure and ground state.", "r²SCAN can choose the wrong magnetic order, or give one to a crystal that really has none."], "caution": "The crystal's structure or ground state is in some doubt; see the notes after the results.", "values": {"sites": {"Ag1": {"Vzz_1e21_V_per_m2": 11.5, "asymmetry": 0.69}, "Ag2": {"Vzz_1e21_V_per_m2": 5.59, "asymmetry": 0.27}, "Se": {"Vzz_1e21_V_per_m2": 7.14, "asymmetry": 0.46}, "O1": {"Vzz_1e21_V_per_m2": -20.7, "asymmetry": 0.13, "Vzz_axis": "at 86° to its shortest bond (to Ag)", "isotope": "17O", "quadrupole_coupling_size_MHz": 12.8, "highest_NQR_line_MHz": 3.83}, "O2": {"Vzz_1e21_V_per_m2": 15.2, "asymmetry": 0.61, "Vzz_axis": "towards a neighbouring Se", "isotope": "17O", "quadrupole_coupling_size_MHz": 9.42, "highest_NQR_line_MHz": 2.66}, "O3": {"Vzz_1e21_V_per_m2": 17.4, "asymmetry": 0.43, "Vzz_axis": "towards a neighbouring Se", "isotope": "17O", "quadrupole_coupling_size_MHz": 10.8, "highest_NQR_line_MHz": 3.12}, "O4": {"Vzz_1e21_V_per_m2": 18.3, "asymmetry": 0.26, "Vzz_axis": "towards a neighbouring Se", "isotope": "17O", "quadrupole_coupling_size_MHz": 11.3, "highest_NQR_line_MHz": 3.35}}}, "structure": {"cell": {"a": 8.929, "b": 9.168, "c": 6.635}, "sites": [["Ag", "4e", 0, 0, 0.2466], ["Ag", "4g", 0.3398, 0.122, 0], ["Se", "4g", 0.2782, 0.7435, 0], ["O", "4g", 0.1179, 0.0632, 0], ["O", "4g", 0.3666, 0.5783, 0], ["O", "4g", 0.4105, 0.8704, 0], ["O", "8h", 0.1772, 0.7533, 0.2047]], "relaxed_in": "r²SCAN", "starting_structure": "a calculated one from the Alexandria database"}, "ground_state": {"method": "r²SCAN", "program": "dft", "energy_above_hull_meV_per_atom": 95, "magnetic_order": "antiferromagnetic"}, "notes_on_the_results": {"notes": ["By Löwdin's projections, O1's p orbital along the axis of Vzz holds 1.96 electrons, and the two across it 1.45 each on average; O3's p orbital along the axis of Vzz holds 1.38 electrons, and the two across it 1.81 each on average; O4's p orbital along the axis of Vzz holds 1.37 electrons, and the two across it 1.81 each on average. These counts move charge from anions to cations, so they compare only between sites with like neighbours, and to about 0.03 electron. In our tests such counts followed large changes of a gradient, but not always those of about 10%.", "The remaining notes are on the crystal's structure and ground state.", "In r²SCAN, a gap as narrow as this crystal's is often half the real one, or less."]}, "run_times": {"this_property": ["r²SCAN single point with electric field gradients (32 atoms, 72 k-points, spin-polarised): 2.6 min on 16 vCPUs (Intel Xeon).", "r²SCAN single point (32 atoms, 72 k-points, spin-polarised): 3.0 min on 16 vCPUs (Intel Xeon).", "Together these used 91 vCPU-minutes."]}}